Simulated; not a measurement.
{"formula": "K3NpSn2Se6", "space_group": "C2/m", "property": "Bader charges", "method": {"name": "r²SCAN+rVV10, with Bader's analysis of the density", "program": "our DFT code", "known_error": "In our tests on over 100 crystals, our DFT code's and VASP's mean charges of an element differed by 0.01 e in the median, and by about 0.3 e at most, in perchlorates, where our DFT code's match a calculation with all the electrons."}, "notes": ["A Bader charge is not an oxidation state: in a salt it's usually smaller, and in an alloy it also counts how the atoms share the space.", "Our own script averages the atoms' charges, and gives any maximum of the density on a bond between two like atoms of a non-metal or metalloid to those atoms.", "Electrons between the atoms, as in an electride, count as an atom's unless the density has a maximum there.", "The values leave out spin–orbit coupling.", "The remaining notes are on the crystal's structure and ground state.", "A partly filled 5f shell has several states in r²SCAN, and a calculation can end in one that is up to 0.1 eV per atom above the lowest, with another gap and another ranking of the magnetic orders.", "The ground state's moments on neptunium are the spins alone, without the orbital moments that spin–orbit coupling brings. The real moments on neptunium, and their order, may be quite different, or they may vanish.", "r²SCAN+rVV10 can give a metal moments that are too large, or that the real one lacks, and can choose the wrong order."], "values": {"mean_charges_e": {"K": 0.8, "Np": 1.87, "Sn": 1.04, "Se": -1.06}, "mean_basin_volumes_Å3": {"K": 21.6, "Np": 20.6, "Sn": 22.5, "Se": 36.8}}, "structure": {"cell": {"a": 7.373, "b": 12.769, "c": 7.857, "beta": 108.15}, "sites": [["K", "2a", 0, 0, 0], ["K", "4g", 0, 0.3281, 0], ["Np", "2d", 0, 0.5, 0.5], ["Sn", "4h", 0, 0.1658, 0.5], ["Se", "4i", 0.2471, 0, 0.7075], ["Se", "8j", 0.2296, 0.3388, 0.7059]], "relaxed_in": "r²SCAN+rVV10", "starting_structure": "a calculated one from the Alexandria database"}, "ground_state": {"method": "r²SCAN+rVV10", "program": "our DFT code", "energy_above_hull_meV_per_atom": 26, "magnetic_order": "antiferromagnetic"}, "notes_on_the_results": {"notes": ["The remaining notes are on the crystal's structure and ground state.", "The ground state's Fermi level lies about 0.4 eV below a gap of about 0.4 eV, with 2 holes between them for every 24 atoms. r²SCAN puts the filled 5f levels of neptunium too high and the empty ones too low, which can close a gap."]}, "run_times": {"this_property": ["Our DFT code, r²SCAN+rVV10 single point with Bader charges (24 atoms, 128 k-points, spin-polarised): 3.3 min on 16 vCPUs (Intel Xeon)."]}}